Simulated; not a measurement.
{"formula": "CaLaGaGe", "space_group": "Amm2", "property": "orbital make-up of the electronic states", "method": {"name": "r²SCAN, with Löwdin's projections of the states", "program": "our DFT code", "known_error": "In our tests on 61 crystals, our DFT code and VASP agreed within 0.05 eV on a centre and 1 point on a share nine times in ten, but another choice of orbitals often changes a share by 10 to 60% of itself, and typically moves a centre by 0.1 eV, or by 0.3 for an early metal's d and 0.7 for a metal's p."}, "notes": ["Our DFT code projects the states on free atoms' orbitals, made orthogonal by Löwdin's method, and our own script averages over energy, so counts and shares are approximate.", "A shell's centre is the mean energy of the middle 80% of its filled states, over all its element's atoms, and its marks are the means around their 10% and 90% points. Its count includes its share of the bonds, so a formally empty shell has one too.", "Energies are from the Fermi level, and states are counted down to −12 eV, or −17 for La 5d, Ga 4s, Ga 4p, Ge 4s and Ge 4p. A shell may have gaps between its marks, so its centre is a mean and needn't be a level. Weight in a distant band can pull a mark far out, and the centre too.", "Densities of states are of both spins, and are converged to about 5%, except beside narrow peaks and in dips. Those at the Fermi level are averaged over about 0.1 eV, so beside a steep edge they take in its tail.", "The rest of the states lies in shells that aren't named, such as most elements' outer s, or in no orbital, as between the atoms. Most metals' empty p shells aren't projected on, so their neighbours' counts and shares take in part of that weight.", "The empty d shell of Ca is projected on for the shares, and not for the counts.", "The d shells of Ca and La are wide enough to take in part of the neighbours' states, so their weight in the filled states and at the Fermi level can be too high.", "The f shell of La is empty in the free atom, so its count is mixed in from other states, and its weight in the filled states and at the Fermi level depends much on the projection."], "structure": {"cell": {"a": 4.146, "b": 4.573, "c": 11.18}, "sites": [["Ca", "2a", 0, 0, 0], ["La", "2b", 0.5, 0, 0.2748], ["Ga", "2b", 0.5, 0, 0.5625], ["Ge", "2a", 0, 0, 0.7078]], "relaxed_in": "r²SCAN", "starting_structure": "a calculated one from the Alexandria database"}, "values": {"filled_shells": {"La 5d": {"electrons_per_atom": 2.2, "centre_eV": -1.9, "lower_mark_eV": -6.6, "upper_mark_eV": -0.3}, "La 4f": {"electrons_per_atom": 0.1, "centre_eV": -1.47, "lower_mark_eV": -4.6, "upper_mark_eV": -0.3}, "Ga 4s": {"electrons_per_atom": 1.3, "centre_eV": -5.93, "lower_mark_eV": -9.1, "upper_mark_eV": -2.6}, "Ga 4p": {"electrons_per_atom": 2.5, "centre_eV": -1.79, "lower_mark_eV": -5.9, "upper_mark_eV": -0.4}, "Ge 4s": {"electrons_per_atom": 1.4, "centre_eV": -8.33, "lower_mark_eV": -9.4, "upper_mark_eV": -5.0}, "Ge 4p": {"electrons_per_atom": 3.1, "centre_eV": -2.2, "lower_mark_eV": -5.1, "upper_mark_eV": -1.0}}, "states_at_the_fermi_level_per_eV_per_atom": 0.38, "mean_states_per_eV_per_atom_in_ranges_from_the_fermi_level": {"−1.5 to 0 eV": 0.59, "−0.3 to 0 eV": 0.4, "0 to 0.3 eV": 0.43, "0 to 1.5 eV": 0.65}, "shares_at_the_fermi_level_percent": {"La 5d": 44, "Ga 4p": 21, "Ca 3d": 20, "Ge 4p": 5, "La 4f": 3, "Ge 4s": 1, "Ga 4s": 1, "the rest": 6}, "states_at_the_fermi_level_per_eV_per_atom_of_its_element": {"Ca 3d": 0.3, "La 5d": 0.66, "La 4f": 0.045, "Ga 4s": 0.008, "Ga 4p": 0.31, "Ge 4s": 0.009, "Ge 4p": 0.083}}, "ground_state": {"method": "r²SCAN", "program": "our DFT code", "energy_above_hull_meV_per_atom": 52, "magnetic_order": "none"}, "notes_on_the_results": {"notes": ["Within 1.5 eV of the Fermi level the density of states, per eV and atom and averaged over about 0.1 eV, is highest (1.06) at the lower end of that range. Within 1.5 eV of the Fermi level it is lowest (0.38) at the Fermi level."]}, "run_times": {"this_property": ["Our DFT code, r²SCAN single point with density of states, 2 runs (4 atoms, 9×9×9 k-mesh, 16×16×16 k-mesh for the density of states): 27 to 29 s each on 16 vCPUs.", "Of these, the runs added for the analysis of the shells (methods run: r²SCAN) used 7.2 vCPU-minutes.", "Of these, the runs added for the analysis of the Fermi level (methods run: r²SCAN) used 7.7 vCPU-minutes.", "A calculation may also rest on runs that weren't added for it."]}}